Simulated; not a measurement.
{"formula": "C4H8N2NiO6", "space_group": "P2_1/c", "property": "refractive index and optical absorption", "method": {"name": "r²SCAN+U+rVV10 by independent particles, moved to HSE06's gap, without excitons, local fields, phonons or spin–orbit coupling", "program": "dft", "known_error": "We have no test on magnets, and in our tests on 54 other crystals with direct gaps over 1.2 eV, it missed the refractive index measured below the gap by 3% on average."}, "notes": ["In a magnet one shift for all transitions is crude, and those within an ion's own shell, which colour many such crystals, are missing. Local fields would lower the index and the absorption most for light polarised perpendicular to its layers. In our tests on four layered semiconductors, that index less the one within the layers was 0.2 to 0.6 too high, so a large birefringence may be half the real one, and a small one many times too small or of the wrong sign.", "The onsets share the error of HSE06's gap. In our tests on 44 magnetic insulators of 3d metals, HSE06 missed the measured gap, mostly an edge of absorption, by 0.7 eV on average, and was usually too wide.", "Coordinates of k are in the reciprocal axes of the conventional cell.", "The remaining notes are on the crystal's structure and ground state.", "In our tests on oxides of divalent Mn or Ni, the gap in r²SCAN with a U was mostly too narrow, by up to 1.8 eV.", "r²SCAN+U+rVV10 can choose the wrong magnetic order, or give one to a crystal that really has none."], "structure": {"cell": {"a": 7.279, "b": 7.936, "c": 8.267, "beta": 117.42}, "sites": [["N", "4e", 0.3561, 0.0882, 0.7525], ["H", "4e", 0.1018, 0.725, 0.8293], ["H", "4e", 0.2428, 0.1355, 0.6322], ["H", "4e", 0.3222, 0.0521, 0.8542], ["H", "4e", 0.418, 0.6235, 0.8269], ["Ni", "2a", 0, 0, 0], ["C", "4e", 0.0042, 0.2, 0.289], ["C", "4e", 0.4494, 0.584, 0.7148], ["O", "4e", 0.0471, 0.2449, 0.9456], ["O", "4e", 0.0776, 0.0666, 0.2614], ["O", "4e", 0.3054, 0.5373, 0.5659]], "relaxed_in": "r²SCAN+U+rVV10 (U = 2.4 eV on Ni)", "starting_structure": "a measured one from the Crystallography Open Database"}, "values": {"refractive_index_at_long_wavelengths": 1.57, "electronic_permittivity": 2.46, "refractive_index_at_589_nm": 1.58, "refractive_index_at_589_nm_by_polarisation": {"along b": 1.53, "at 29° from a": 1.58, "at 57° from c": 1.64}, "birefringence_at_long_wavelengths": 0.102, "birefringence_at_589_nm": 0.107, "abbe_number": 47, "onset_of_direct_absorption_at_1_per_μm_eV": 5.71, "onset_above_band_gap_eV": 0.06, "onset_of_direct_absorption_at_10_per_μm_eV": 6.54, "direct_absorption_at_589_nm_per_μm": 0, "efficiency_of_an_ideal_solar_cell_0.5_μm_thick_by_direct_absorption_percent": 0.0}, "ground_state": {"method": "r²SCAN+U+rVV10", "program": "dft", "energy_above_hull_meV_per_atom": 123, "magnetic_order": "antiferromagnetic"}, "notes_on_the_results": {"notes": ["Every transition is moved up by 1.26 eV, which makes the least direct gap 5.70 eV, as in HSE06. The band gap in HSE06 is 5.65 eV, and without phonons nothing is absorbed between the two.", "The transition across r²SCAN+U+rVV10's least direct gap, at the zone-boundary point k = (0.5, 0, 0), is forbidden or nearly so: its Kane energy 2|p|²/m is under 0.01 eV. The first transition at that point whose mean Kane energy is 1 eV or more lies 1.60 eV higher.", "The polarisations' onsets lie close together: their spread, from where one reaches 1 per μm to where all do, is 0.03 eV.", "Up to 13 eV, the mean ε₂, smoothed by 0.1 eV, has peaks of 4.3 at 7.3 eV and 1.9 at 10.8 eV."]}, "run_times": {"this_property": ["HSE06 single point with band energies (42 atoms, 20 k-points, bands at 6 k-points, spin-polarised): 64 s on 16 vCPUs (AMD EPYC).", "r²SCAN+U+rVV10 single point with independent-particle optics (42 atoms, 96 k-points, 201 bands, k·p interpolation between the k-points, spin-polarised): 2.4 min on 16 vCPUs (AMD EPYC).", "r²SCAN+U+rVV10 single point with independent-particle optics (42 atoms, 96 k-points, 1 k-point for the optics, 74 empty bands, spin-polarised): 1.7 min on 16 vCPUs (AMD EPYC).", "Together these used 83 vCPU-minutes."]}}